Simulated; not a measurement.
{"formula": "C14H26CdN2O14S2", "space_group": "P-1", "property": "orbital make-up of the electronic states", "method": {"name": "r²SCAN+rVV10, with Löwdin's projections of the states", "program": "our DFT code", "known_error": "In our tests on 61 crystals, our DFT code and VASP agreed within 0.05 eV on a centre and 1 point on a share nine times in ten, but another choice of orbitals often changes a share by 10 to 60% of itself, and typically moves a centre by 0.1 eV, or by 0.3 for an early metal's d and 0.7 for a metal's p."}, "notes": ["Our DFT code projects the states on free atoms' orbitals, made orthogonal by Löwdin's method, and our own script averages over energy, so counts and shares are approximate.", "A shell's centre is the mean energy of the middle 80% of its filled states, over all its element's atoms, and its marks are the means around their 10% and 90% points. Its count includes its share of the bonds, so a formally empty shell has one too.", "In our tests against measurement (in arXiv:1505.05245 and arXiv:2007.11150), r²SCAN put the d states of Zn and Cd 1.6 to 3.2 eV too high.", "Energies are from the valence-band top, and states are counted down to −12 eV, or −17 for Cd 4d. A shell may have gaps between its marks, so its centre is a mean and needn't be a level. Weight in a distant band can pull a mark far out, and the centre too.", "The shares of the highest filled and the lowest empty state are means over any states that are degenerate with them. Those within 0.3 eV can differ, since a flatter band nearby can outweigh that state.", "The rest of the states lies in shells that aren't named, such as most elements' outer s, or in no orbital, as between the atoms. Most metals' empty p shells aren't projected on, so their neighbours' counts and shares take in part of that weight.", "The remaining notes are on the crystal's structure and ground state.", "In a crystal of molecules, the gap in r²SCAN+rVV10 was typically 35 to 45% narrower than by G₀W₀ in our tests."], "caution": "Some of these results are doubtful; see the notes after them.", "values": {"filled_shells": {"N 2p": {"electrons_per_atom": 3.4, "centre_eV": -3.91, "lower_mark_eV": -8.8, "upper_mark_eV": -0.4}, "H 1s": {"electrons_per_atom": 0.5, "centre_eV": -6.53, "lower_mark_eV": -9.2, "upper_mark_eV": -3.1}, "Cd 4d": {"electrons_per_atom": 10.0, "centre_eV": -6.24, "lower_mark_eV": -7.1, "upper_mark_eV": -3.9}, "C 2p": {"electrons_per_atom": 2.9, "centre_eV": -4.69, "lower_mark_eV": -9.7, "upper_mark_eV": -0.9}, "O 2p": {"electrons_per_atom": 5.0, "centre_eV": -3.96, "lower_mark_eV": -7.9, "upper_mark_eV": -1.5}, "S 3p": {"electrons_per_atom": 1.5, "centre_eV": -7.05, "lower_mark_eV": -10.6, "upper_mark_eV": -4.6}}, "shares_within_0.3_eV_of_the_valence_band_top_percent": {"C 2p": 72, "N 2p": 23, "O 2p": 3, "H 1s": 1, "the rest": 1}, "shares_within_0.3_eV_of_the_conduction_band_bottom_percent": {"C 2p": 81, "N 2p": 14, "O 2p": 2, "the rest": 3}, "shares_of_the_highest_filled_state_percent": {"C 2p": 74, "N 2p": 23, "O 2p": 1, "H 1s": 1, "the rest": 1}, "shares_of_the_lowest_empty_state_percent": {"C 2p": 82, "N 2p": 12, "O 2p": 2, "S 3p": 1, "the rest": 3}}, "structure": {"cell": {"a": 7.694, "b": 7.775, "c": 9.776, "alpha": 91.09, "beta": 101.61, "gamma": 105.75}, "sites": [["N", "2i", 0.072, 0.0484, 0.4708], ["H", "2i", 0.009, 0.1272, 0.2862], ["H", "2i", 0.0593, 0.7358, 0.82], ["H", "2i", 0.0399, 0.6852, 0.14], ["H", "2i", 0.1698, 0.5402, 0.9797], ["H", "2i", 0.1328, 0.6008, 0.5843], ["H", "2i", 0.2073, 0.4986, 0.8377], ["H", "2i", 0.174, 0.5253, 0.3465], ["H", "2i", 0.2356, 0.82, 0.1386], ["H", "2i", 0.2294, 0.0779, 0.6711], ["H", "2i", 0.3241, 0.2825, 0.0857], ["H", "2i", 0.3084, 0.0644, 0.313], ["H", "2i", 0.3779, 0.1614, 0.9798], ["H", "2i", 0.3947, 0.8066, 0.7545], ["Cd", "1a", 0, 0, 0], ["C", "2i", 0.2255, 0.1038, 0.5616], ["C", "2i", 0.2642, 0.6576, 0.5552], ["C", "2i", 0.2857, 0.6152, 0.4221], ["C", "2i", 0.397, 0.1945, 0.5204], ["C", "2i", 0.4212, 0.1568, 0.3861], ["C", "2i", 0.4107, 0.7715, 0.6509], ["C", "2i", 0.4531, 0.69, 0.3842], ["O", "2i", 0.0516, 0.8586, 0.8099], ["O", "2i", 0.1088, 0.8127, 0.1458], ["O", "2i", 0.1144, 0.5316, 0.8799], ["O", "2i", 0.3042, 0.1586, 0.0507], ["O", "2i", 0.3099, 0.4942, 0.1486], ["O", "2i", 0.3523, 0.3961, 0.7809], ["O", "2i", 0.4663, 0.8084, 0.1396], ["S", "2i", 0.4721, 0.6436, 0.2106]], "relaxed_in": "r²SCAN+rVV10", "starting_structure": "a measured one from the Crystallography Open Database"}, "ground_state": {"method": "r²SCAN+rVV10", "program": "our DFT code", "energy_above_hull_meV_per_atom": 177, "magnetic_order": "none"}, "notes_on_the_results": {"notes": ["What a shell has below the lowest energy that is counted, as in the 2s bands of N, O and F, is left out, so its count can be short. That limit may run through a band here, so the marks and centres of S 3p may depend on it.", "The remaining notes are on the crystal's structure and ground state.", "Its volume ends 7% smaller than in the measured structure from which it began. The calculation leaves out thermal and zero-point expansion."]}, "run_times": {"this_property": ["Our DFT code, r²SCAN+rVV10 single point with density of states (59 atoms, 48 k-points, 384-point k-mesh for the density of states): 2.4 min on 16 vCPUs (AMD EPYC)."]}}